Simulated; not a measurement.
{"formula": "GdNi2Si2", "space_group": "I4/mmm", "property": "relaxed structure and formation energy", "method": {"name": "r²SCAN", "program": "dft", "known_error": "On alloys and other crystals with few anions or none in our tests, it missed measured formation enthalpies by 0.05 eV per atom and volumes by 1.5% on average. Its competing phases and elements may have used one too. Put on one zero, their energies agreed within 0.13 meV per atom in nine of ten, but about one magnetic run in fifty ended in another state."}, "notes": ["A learned potential took the relaxation's first steps, and DFT finished it. No distortion of lower symmetry was looked for, except any that an order of spins or orbitals brings, so the crystal may be unstable against one.", "The hull is built from a list of measured and predicted phases of these elements, in the same method. Most of those were relaxed by a learned potential and then loosely by DFT, which in a few left the potential's cell as it was.", "In our tests the cohesive energies of 22 transition metals missed by 0.4 eV per atom on average, and a compound carries its elements' errors in proportion.", "The states at the Fermi level are averaged over about 0.1 eV.", "The formation energy is relative to ferromagnetic hcp Gd, ferromagnetic fcc Ni and diamond Si.", "r²SCAN can choose the wrong magnetic order in a metal."], "values": {"formation_energy_eV_per_atom": -0.839, "energy_above_hull_meV_per_atom": 0, "cohesive_energy_eV_per_atom": 5.37, "band_gap_eV": 0.0, "states_at_fermi_level_per_eV_per_atom": 0.64, "unenhanced_sommerfeld_coefficient_mJ_per_K2_per_mol_of_atoms": 1.52, "density_g_per_cm3": 7.32, "volume_Å3_per_atom": 15.0, "magnetic_order": "antiferromagnetic", "kind_of_order_is_decided_in_this_method": true, "net_moment_μB_per_formula_unit": 0.0, "dimensions_of_bonding": 3, "is_polar": false, "nearest_neighbours_Å": {"Ni–Si": 2.29, "Gd–Si": 3.06}, "neighbours": {"Gd": "8 Si at 3.06 Å and 8 Ni at 3.10 Å [2 more Si at 3.54 Å]", "Ni": "4 Si at 2.29 Å, 4 Ni at 2.80 Å and 4 Gd at 3.10 Å", "Si": "4 Ni at 2.29 Å, 1 Si at 2.46 Å and 4 Gd at 3.06 Å [1 more Gd at 3.54 Å]"}, "shortest_distances_of_other_pairs_Å": {"Gd–Gd": 3.97}, "lowest_mixture_of_other_formulas": [{"formula": "GdNi3Si2", "space_group": "C2/m", "share_of_atoms": 0.6, "formation_energy_eV_per_atom": -0.74, "structure_is_by_analogy": true}, {"formula": "GdNiSi2", "space_group": "Cmcm", "share_of_atoms": 0.4, "formation_energy_eV_per_atom": -0.849, "structure_is_from": "the Materials Project"}], "energy_above_that_mixture_meV_per_atom": -55}, "structure": {"cell": {"a": 3.966, "c": 9.534}, "sites": [["Gd", "2a", 0, 0, 0], ["Ni", "4d", 0, 0.5, 0.25], ["Si", "4e", 0, 0, 0.3709]], "relaxed_in": "r²SCAN", "before_relaxation": {"source": "a calculated one from the Materials Project", "space_group": "I4/mmm", "cell": {"a": 3.969, "c": 9.531}, "sites": [["Gd", "2a", 0, 0, 0], ["Ni", "4d", 0, 0.5, 0.25], ["Si", "4e", 0, 0, 0.3712]]}}, "measured": ["The measured magnetic order of its Gd atoms is antiferromagnetic, with k = (0.207, 0, 0.903), by neutron diffraction, at low temperature (quoted by Devishvili, thesis, 2010).", "The measured ordered moment of its Gd atoms is 7 μB, taking the modulation as an antiphase structure of equal moments, at 2 K, by neutron diffraction, on a polycrystal (Barandiaran et al., Journal of Magnetism and Magnetic Materials, 1988).", "The measured Néel temperature of its Gd atoms is 14.5 K (quoted by Devishvili, thesis, 2010).", "The measured direction of the moments of its Gd atoms is along [010], with k = (0.207, 0, 0.903), at a low temperature, by neutron diffraction (quoted by Devishvili, thesis, 2010).", "The measured Weiss temperature is −7 K, from a Curie–Weiss fit, on a polycrystal (Barandiaran et al., Journal of Magnetism and Magnetic Materials, 1988).", "The measured effective moment of the f ion is 8.05 μB, fitted above 60 K, from a Curie–Weiss fit, on a polycrystal (Barandiaran et al., Journal of Magnetism and Magnetic Materials, 1988).", "A real order can be non-collinear, or repeat over a longer distance than any of the few arrangements that are calculated.", "An ordered moment that is measured by neutrons includes the orbital part, and in an antiferromagnet is lowered by zero-point fluctuations of the spins, while a calculated one is the spin within a sphere."], "notes_on_the_results": {"notes": ["Another structure of this formula, one built by analogy in space group P4/nmm, lies 3 meV per atom above the crystal, which counts as a tie, and has nearly the same volume.", "The relaxed crystal is itself among the listed phases, one from the Materials Project, and the Materials Project or the COD lists a sample in its space group."]}, "run_times": {"relaxation_and_ground_state": ["r²SCAN single point, 5 runs (spin-polarised): from 6 s (5 atoms, 128 k-points) to 32 s (10 atoms, 300 k-points, light settings) on 4 vCPUs, summing to 86 s.", "r²SCAN single point, 2 runs (10 atoms, spin-polarised): 9 s (300 k-points, light settings) and 12 s (600 k-points) on 16 vCPUs (AMD EPYC).", "r²SCAN relaxation (5 atoms, 512 k-points, spin-polarised, 5 steps): 18 s on 4 vCPUs (AMD EPYC).", "r²SCAN relaxation, 2 runs (spin-polarised): 11 s (5 atoms, 1,200 k-points, 5 steps) and 16 s (10 atoms, 600 k-points, 4 steps) on 16 vCPUs (AMD EPYC).", "r²SCAN single point with band energies (10 atoms, 600 k-points, bands at 156 k-points, spin-polarised): 20 s on 16 vCPUs (AMD EPYC).", "Together these used 25 vCPU-minutes."]}}